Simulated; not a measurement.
{"film": "amorphous In–Nb oxide (In:Nb = 5:1)", "defect": "one H in an oxygen vacancy", "series": "Single H atoms in oxygen vacancies in amorphous In–Nb oxide (In:Nb = 5:1), from site to site", "method": "Plane-wave PAW DFT in our DFT code, at the one k-point (¼, ¼, ¼) and at the film's own fixed lattice. r²SCAN found the structures, with the middle of a smooth cutoff at 330 eV in the searches and then at 540 eV. HSE06, DD-PBE0 and HISS are single points at those structures, at 510 eV. DD-PBE0 has 1/ε∞ = 0.242 of exact exchange, by the film's calculated ε∞, and HISS is a double range-separated hybrid. An even number of electrons was relaxed without spin, and then tested for a lower magnetic state in r²SCAN, but in the hybrids' single points only at saddles with a narrow gap, and where Nb has about a fifth or more of r²SCAN's highest filled level. \"HSE06, relaxed\" is no single point, but has each structure converged again in HSE06. At each charge DFT relaxed starting structures about the site, and for a full shell that stayed there a learned potential proposed more. The lowest form at the site was taken, which needn't be the lowest in the cell. Where hops were searched, it then settled, step by step, into any lower minimum that it reaches with its electrons kept, either over less than 0.2 eV or, if that minimum is no hop away, by a way no higher than its lowest hop. Values are for the settled form unless they say otherwise. No search was made for single electrons on one or two Nb ions, which r²SCAN may not hold. Only forms with the H on metal were searched, and a hydroxyl beside trapped electrons may lie lower, as one did by 1.1 eV in r²SCAN in a cell of amorphous SnO₂. Further electrons count as the defect's if a metal within 4.2 Å of the H has a good share of them, so their trap may be a new bond beside it. Some starts at −1 moved metals, an O or the H by 1 to 3 Å to make room for one, and how fast such a form arises is unknown. The learned potential followed up only the first round of those starts, and only where that gave a new or lower form. A formation energy has the Fermi level at the conduction edge, counts O from ½O₂ and H from ½H₂ at rest, and has Kumagai and Oba's correction for a charge's images. A level (q/q′) is the Fermi level at which those charges tie. Levels are counted from the same method's conduction edge in the perfect cell, with its atoms at rest, so a negative one is in the gap and a positive one in the band. That edge is at Γ, from a 2×2×2 mesh. Electrons that spread over more than a quarter of the atoms are the band's, and give no value. Atoms' shares and charges, lengths and harmonic wavenumbers are r²SCAN's. A free energy adds the ideal gas and three modes for each atom that comes or goes, and no other change in the film's vibrations or edges. To see whether the glass itself had relaxed, each full shell's form was undone, with any missing O put back in the best of up to 25 holes. A form one hop away wasn't, and may include such a gain. It's the end of one of the lowest few hops, and others may end lower. A metal counts as bonded to O and to H within 2.65 and 2.45 Å for In and 2.65 and 2.35 Å for Nb. A bond to O is broken or made if it passes that by 0.15 Å on both sides. Coordinates are in Å from the O, the vacant site, the H or the middle of two H.", "film's_making": "The film is modelled by 6 cubic and periodic cells of 160 atoms, with no surface and no hydrogen of their own. They're fully oxidised (In at +3, Nb at +5), so no cation dopes them, and they have no carriers. A learned potential cooled each from a melt, at 30 K/ps from 1,900 to 700 K, at no pressure. Its cations began mixed at random, and cells so small can't show whether they would separate. r²SCAN relaxed the cells to zero pressure, though a cube keeps a shear stress, mostly of 1 to 2 GPa, and aged them: it put a vacancy (neutral, and +2) or a proton at each O, or a hydride beside each metal atom, relaxed, undid that and relaxed again, and kept forms that were over 0.04 eV lower with no O–O or metal–metal bond. A wider search can still find lower ones. A sputtered or ALD film isn't made so, and its structure may differ.", "known_errors": "A random sample of defects was repeated, across some tens of amorphous oxides of In or Sn with various other cations. At the same structures, 34 r²SCAN levels differed in VASP by 0.03 eV, and 70 formation energies by 0.05 (root mean squares; 2 and 4% of the gap). From each method's conduction edge, 136 levels lay on average 0.53 eV higher in r²SCAN than in the RPA with G₀W₀'s edge, and 0.38 higher in HSE06 (20 and 14% of G₀W₀'s gap). DD-PBE0's and HISS's differed from the RPA's by 2 and 4% of it (root mean squares), though their gaps are 19 and 23% wider. None of those was a one-electron level, or that of a hydroxyl's own search. The following tests are of the same methods in amorphous In–Ga–Zn oxides, and not in this film. At 34 sites r²SCAN's search was repeated with twice the effort and another seed. Of their 60 forms, 49 kept their energy within 0.05 eV. Seven came out lower, by up to 0.4 eV (about 30% of r²SCAN's gap), and four higher, by up to 0.75. Forms in five compositions were relaxed again in cells eight times as large, in r²SCAN at the lower cutoff and with no new search. Some bare vacancies then gave their electrons to the band, and fell by 0.4 to 1.5 eV (30% of r²SCAN's gap or more), so the small cell can hold forms that a film wouldn't. They were all three neutral ones whose filled level lay within 0.3 eV of the conduction edge, three of 13 from there to 0.7, and seven of nine at +1 within 0.6, but none of 13 deeper forms. With electrons kept at the defect, 39 levels moved by 0.05 eV (root mean square; 4% of that gap), and 81 formation energies by 0.06, but 20 others, in which more than five atoms move over 0.5 Å, by 0.18 (15%). Those tests were made before starts that rearrange the film were added at −1. With about twice the starts, that form's energy then stayed within 0.05 eV at 11 of 16 sites, fell at two, by up to 0.7 eV (about half of r²SCAN's gap), and rose at three, by up to 0.5. In cells eight times as large, 20 forms with two electrons trapped beside one H were relaxed again too. Five of the nine whose filled level lay over r²SCAN's conduction edge or within 0.3 eV of it gave them to the band, but none of 11 deeper ones. With their electrons kept, their levels moved by 0.05 eV (root mean square; 3% of r²SCAN's gap).", "lab_check": "Nothing that this method gives for defects in this film has been checked against measurements. Against six measured amorphous oxides with Sn or Mg, HSE06's gaps were on average 31% too narrow, and HISS's and DD-PBE0's 12 and 15% off (root mean squares). What follows is of the same method in oxides of In, Ga and Zn alone. We found no measured thermodynamic level or formation energy of this defect in an amorphous film, so those and their trends with composition are unchecked. In crystalline ZnO, r²SCAN makes H on an O site a shallow donor, as is observed. Five of hydrogen's harmonic wavenumbers in crystalline ZnO and In₂O₃ were 5.3% from measured ones in r²SCAN (root mean square, with the stretches' anharmonicity taken out), which just misses our bar of 5%. This defect's two were 8% low and 5% high. HSE06's gap of amorphous InGaZnO₄ is 21% under measured ones, and DD-PBE0's and HISS's are 8 to 9% over.", "cell": {"atoms": "In50 Nb10 O100", "side_Å": 12.96, "film's_density_g/cm³": 6.45}, "site": "cell 6, site 133 (Nb2), an O that was chosen at random, apart from its cell's others", "that_O_in_the_perfect_film": {"its_metals_(and_how_many_O_each_has)": "Nb at 1.99 Å (6 O), Nb at 1.99 Å (5 O)", "Bader_charge_e": -1.27, "electron's_potential_energy_over_the_mean_at_O_eV": -0.32, "atoms_within_3.5_Å_xyz": "O 0.00 0.00 0.00; Nb -1.01 -0.92 -1.45; Nb -0.71 1.19 1.43; O -1.46 -0.56 2.08; O 0.75 2.38 0.76; O -0.46 0.84 -2.51; In 0.72 2.23 -1.34; O 0.85 -1.84 -1.83; O -1.64 -2.30 -0.30; In -0.59 -2.48 1.61; O -2.75 -0.08 -1.33; In 2.65 -0.86 -1.39; O -2.21 2.02 0.96; O 2.51 1.15 -1.69"}, "cell's_gap_eV": {"r²SCAN": 1.73, "HSE06": 2.69, "DD-PBE0": 3.32, "HISS": 3.58, "HSE06, relaxed": 2.77}, "calculated_static_permittivity_in_the_correction": 19.2, "charges": [{"charge": "+1", "starting_structures": "25", "hydrogen_is": "H on metal", "hydrogen": [{"nearest_O_Å": 2.536, "its_metals": "In at 1.95 Å (4 O), In at 1.95 Å (5 O)", "Bader_charge_e": -0.43}], "from_the_chosen_site_Å": 2.82, "film's_change": {"furthest_move": "O by 2.28 Å", "move_over_0.5_Å": "12 O, 1 Nb and 1 In", "bonds_broken": "10 In–O", "bonds_made": "6 In–O and 5 Nb–O"}, "atoms_within_3.5_Å_xyz": "H 0.00 0.00 0.00; In 0.81 -1.68 -0.55; In -1.51 0.98 0.74; O -0.61 2.35 -0.73; O -0.80 -0.48 2.46; O -0.10 -1.33 -2.45; O -0.96 -2.64 -0.12; O 2.52 -1.68 0.54; O -3.08 -0.60 0.70; O 1.08 2.85 1.35; O 1.99 0.32 2.85", "H's_wavenumbers_cm⁻¹": [1304, 780, 625], "formation_energy_eV": {"r²SCAN": 2.68, "HSE06": 2.87, "DD-PBE0": 3.15, "HISS": 3.4, "HSE06, relaxed": 2.94}, "of_which_the_images'_correction_in_r²SCAN_eV": 0.03, "a_lower_form_one_hop_away": {"hop": "from H on metal to a hydroxyl", "barrier_in_r²SCAN_eV": 0.93, "formation_energy_eV": {"r²SCAN": 2.07, "HSE06": 2.25, "DD-PBE0": 2.52, "HISS": 3.02, "HSE06, relaxed": 2.3}}, "to_add_for_a_free_energy_eV": {"note": "Those two gases can't be in equilibrium together. In H₂, water sets a far lower potential for O, which wasn't calculated."}}, {"charge": "0", "starting_structures": "8, of which 8 gave electrons to the conduction band", "no_form": "r²SCAN found none here, and the hybrids weren't tried."}, {"charge": "−1", "starting_structures": "72, of which 46 gave electrons to the conduction band, 2 went to another place or bonding and 4 trapped their charge elsewhere in the film", "hydrogen_is": "H on metal", "hydrogen": [{"nearest_O_Å": 2.47, "its_metals": "In at 1.79 Å (4 O), Nb at 2.11 Å (4 O)", "Bader_charge_e": -0.46}], "trapped_electrons": {"of_the_highest_filled_level": "In with 3 O has 39% (and gains 1.04 e), Nb with 5 O has 9% (and gains 0.23 e)", "closest_of_those_metals": "In–Nb at 3.08 Å, against 3.46 in the perfect film"}, "from_the_chosen_site_Å": 2.61, "film's_change": {"furthest_move": "O by 1.80 Å", "move_over_0.5_Å": "10 O, 1 Nb and 3 In", "bonds_broken": "8 In–O", "bonds_made": "5 In–O and 1 Nb–O"}, "atoms_within_3.5_Å_xyz": "H 0.00 0.00 0.00; In 1.08 0.27 1.40; Nb -1.29 1.55 -0.61; O 0.32 1.75 -1.71; O -1.58 1.52 1.21; O -2.34 0.10 -0.97; O 2.28 1.85 0.16; O 2.76 -0.77 0.71; O 0.25 -1.17 2.77; In -0.42 -2.78 -1.37; O 0.79 -3.18 0.36; O 0.82 1.84 2.79", "H's_wavenumbers_cm⁻¹": [1611, 913, 699], "trapped_electrons'_Kohn–Sham_level_eV": {"r²SCAN": -0.61, "HSE06": -1.15, "DD-PBE0": -1.77, "HISS": -1.64, "HSE06, relaxed": -1.2}, "formation_energy_eV": {"r²SCAN": 5.16, "HSE06": 4.9, "DD-PBE0": 4.59, "HISS": 5.06, "HSE06, relaxed": 4.86}, "of_which_the_images'_correction_in_r²SCAN_eV": 0.08, "to_add_for_a_free_energy_eV": {"note": "Those two gases can't be in equilibrium together. In H₂, water sets a far lower potential for O, which wasn't calculated."}}], "level_(+1/−1)_from_the_conduction_edge_eV": {"r²SCAN": 1.24, "HSE06": 1.02, "DD-PBE0": 0.72, "HISS": 0.83, "HSE06, relaxed": 0.96}, "that_level_with_the_lower_forms_one_hop_away_eV": {"r²SCAN": 1.54, "HSE06": 1.33, "DD-PBE0": 1.03, "HISS": 1.02, "HSE06, relaxed": 1.28}, "stable_charge_at_the_conduction_edge,_before_any_hop": {"r²SCAN": "+1", "HSE06": "+1", "DD-PBE0": "+1", "HISS": "+1", "HSE06, relaxed": "+1"}, "those_methods_agree_on_it": true, "formation_energy_of_this_site's_vacancy_with_no_H,_before_any_settling_elsewhere,_by_charge_eV": {"+2": {"r²SCAN": 2.58, "HSE06": 2.77, "DD-PBE0": 3.35, "HISS": 3.66, "HSE06, relaxed": 2.88}, "0": {"r²SCAN": 2.81, "HSE06": 2.86, "DD-PBE0": 2.84, "HISS": 3.28, "HSE06, relaxed": 2.87}}, "energy_of_filling_it_from_H₂,_for_each_H,_with_electrons_at_the_conduction_edge_eV": {"from charge 0 to +1": {"r²SCAN": -0.13, "HSE06": 0.01, "DD-PBE0": 0.31, "HISS": 0.11, "HSE06, relaxed": 0.07}, "from charge +2 to +1": {"r²SCAN": 0.11, "HSE06": 0.1, "DD-PBE0": -0.2, "HISS": -0.27, "HSE06, relaxed": 0.06}}, "note_on_the_runs": "A run of rough relaxations has up to four, with the time of all and the steps of the longest.", "run_times": ["rough r²SCAN relaxations of a search, in our DFT code, 51 runs (160 atoms): 78 to 2,761 s each on 4 vCPUs (AMD EPYC, AMD EPYC 9755, Intel Xeon).", "relaxations with a learned potential, and not DFT, 2 runs (160 atoms): 6 to 9 s each on one shared H100.", "r²SCAN relaxation and single point, in our DFT code, 4 runs (160 atoms): 302 to 681 s each on 8 vCPUs (Intel Xeon).", "single points in HSE06, DD-PBE0, HISS, with the search for lower states, in our DFT code, 3 runs (160 atoms): 55 to 58 s each on one H100.", "HSE06 relaxation and single point, in our DFT code, 3 runs (160 atoms): 27 to 28 s each on one H100.", "r²SCAN force constants by finite differences, in our DFT code, 3 runs (160 atoms): 215 to 257 s each on 8 vCPUs (AMD EPYC 9755, Intel Xeon).", "the molecule O₂ in each method, in our DFT code (2 atoms): 290 s on 8 vCPUs (AMD EPYC).", "the molecule H₂ in each method, in our DFT code (2 atoms): 97 s on 8 vCPUs (AMD EPYC).", "single points in r²SCAN, HSE06, DD-PBE0, HISS, with the search for lower states, in our DFT code (160 atoms): 151 s on one H100.", "single points in HSE06, with the search for lower states, in our DFT code (160 atoms): 45 s on one H100."]}